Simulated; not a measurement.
{"series": "Ions by the loss of X from B(O)X, in the gas", "what_changes": "the ligand X", "about": "These values are gathered from the members' own records, and the series may have further members that aren't given here. A pair of members is compared in the methods that have both. The methods disagree on it if two put it in opposite orders, each by more than any stated margin, and it's otherwise too close to tell if one is within that margin. Signs are counted likewise. A percentage is null where the mean size is within the margin. Agreement between methods doesn't show that they're right.", "quantities": [{"quantity": "the threshold at 0 K of dissociative attachment, with the electron on what is lost, in eV", "methods_and_checks": ["A threshold is the least energy that an electron has to bring for the parts at rest, with no barrier or resonance calculated, and a negative one means that the step gives out energy. Single points in PySCF, in a triple-zeta basis with diffuse functions (quadruple zeta for CCSD(T)), on ωB97X-D3(BJ) structures, with a shared spin–orbit shift and, unless the value is vertical, zero-point energy. A member may never have been made. Each ion has the lowest form that any start reached. Other isomers weren't searched for, and may lie lower. Thresholds of attachment aren't checked against measurements."], "members": [{"member": "e⁻ + B(O)H → BO + H⁻ (X = H)", "ωB97M-V": 4.09, "PBE0-D3(BJ)": 4.04, "r²SCAN-D4": 3.88, "B2GP-PLYP-D3(BJ)": 4.21, "CCSD(T)": 4.02}, {"member": "e⁻ + B(O)Me → BO + CH3⁻ (X = Me)", "ωB97M-V": 4.97, "PBE0-D3(BJ)": 4.94, "r²SCAN-D4": 4.73, "B2GP-PLYP-D3(BJ)": 4.89, "CCSD(T)": 4.77}, {"member": "e⁻ + BOF → BO + F⁻ (X = F)", "ωB97M-V": 3.65, "PBE0-D3(BJ)": 3.58, "r²SCAN-D4": 3.47, "B2GP-PLYP-D3(BJ)": 3.51, "CCSD(T)": 3.5}, {"member": "e⁻ + BOCl → BO + Cl⁻ (X = Cl)", "ωB97M-V": 1.68, "PBE0-D3(BJ)": 1.64, "r²SCAN-D4": 1.5, "B2GP-PLYP-D3(BJ)": 1.59, "CCSD(T)": 1.55}, {"member": "e⁻ + BOBr → BO + Br⁻ (X = Br)", "ωB97M-V": 1.19, "PBE0-D3(BJ)": 1.15, "r²SCAN-D4": 1.01, "B2GP-PLYP-D3(BJ)": 1.11, "CCSD(T)": 1.05}, {"member": "e⁻ + BOI → BO + I⁻ (X = I)", "ωB97M-V": 0.71, "PBE0-D3(BJ)": 0.69, "r²SCAN-D4": 0.53, "B2GP-PLYP-D3(BJ)": 0.68, "CCSD(T)": 0.58}, {"member": "e⁻ + BO(OH) → BO + OH⁻ (X = OH, hydroxo)", "ωB97M-V": 4.51, "PBE0-D3(BJ)": 4.47, "r²SCAN-D4": 4.3, "B2GP-PLYP-D3(BJ)": 4.35, "CCSD(T)": 4.28}], "agreement": {"margin": 0.05, "all methods": {"on_each_member's_sign": {"agree": 7, "disagree": 0}, "on_each_pair's_order": {"agree": 21, "disagree": 0}}, "PBE0-D3(BJ) against ωB97M-V": {"on_each_member's_sign": {"agree": 7, "disagree": 0}, "on_each_pair's_order": {"agree": 21, "disagree": 0}, "mean_difference": -0.0414, "mean_absolute_difference_as_percent_of_the_mean_size": 1.4, "mean_absolute_difference_in_changes_between_members_as_percent_of_their_mean_size": 0.9}, "r²SCAN-D4 against ωB97M-V": {"on_each_member's_sign": {"agree": 7, "disagree": 0}, "on_each_pair's_order": {"agree": 21, "disagree": 0}, "mean_difference": -0.197, "mean_absolute_difference_as_percent_of_the_mean_size": 6.6, "mean_absolute_difference_in_changes_between_members_as_percent_of_their_mean_size": 1.2}, "B2GP-PLYP-D3(BJ) against ωB97M-V": {"on_each_member's_sign": {"agree": 7, "disagree": 0}, "on_each_pair's_order": {"agree": 21, "disagree": 0}, "mean_difference": -0.0657, "mean_absolute_difference_as_percent_of_the_mean_size": 3.4, "mean_absolute_difference_in_changes_between_members_as_percent_of_their_mean_size": 4.9}, "CCSD(T) against ωB97M-V": {"on_each_member's_sign": {"agree": 7, "disagree": 0}, "on_each_pair's_order": {"agree": 21, "disagree": 0}, "mean_difference": -0.15, "mean_absolute_difference_as_percent_of_the_mean_size": 5.0, "mean_absolute_difference_in_changes_between_members_as_percent_of_their_mean_size": 2.9}}}, {"quantity": "the threshold at 0 K of dissociative ionisation, in eV", "methods_and_checks": ["A threshold is the least energy that an electron has to bring for the parts at rest, with no barrier or resonance calculated, and a negative one means that the step gives out energy. Single points in PySCF, in a triple-zeta basis with diffuse functions (quadruple zeta for CCSD(T)), on ωB97X-D3(BJ) structures, with a shared spin–orbit shift and, unless the value is vertical, zero-point energy. A member may never have been made. Each ion has the lowest form that any start reached. Other isomers weren't searched for, and may lie lower. The check that follows covers only the members that are marked as within it. On 16 measured thresholds of dissociative ionisation (of halomethanes, three hydrides and three carbonyls), ωB97M-V is off by a mean of 0.25 eV (2.1%), which passes the limit of 3% that was set beforehand, as do its trends."], "members": [{"member": "e⁻ + B(O)H → BO⁺ + H + 2 e⁻ (X = H)", "ωB97M-V": 17.82, "PBE0-D3(BJ)": 17.86, "r²SCAN-D4": 17.84, "B2GP-PLYP-D3(BJ)": 17.77, "CCSD(T)": 17.76}, {"member": "e⁻ + B(O)Me → BO⁺ + CH3 + 2 e⁻ (X = Me)", "ωB97M-V": 17.99, "PBE0-D3(BJ)": 18.1, "r²SCAN-D4": 17.88, "B2GP-PLYP-D3(BJ)": 17.89, "CCSD(T)": 17.84}, {"member": "e⁻ + BOF → BO⁺ + F + 2 e⁻ (X = F)", "ωB97M-V": 19.95, "PBE0-D3(BJ)": 20.03, "r²SCAN-D4": 20.04, "B2GP-PLYP-D3(BJ)": 19.91, "CCSD(T)": 19.86}, {"member": "e⁻ + BOCl → BO⁺ + Cl + 2 e⁻ (X = Cl)", "ωB97M-V": 18.23, "PBE0-D3(BJ)": 18.39, "r²SCAN-D4": 18.36, "B2GP-PLYP-D3(BJ)": 18.15, "CCSD(T)": 18.09}, {"member": "e⁻ + BOBr → BO⁺ + Br + 2 e⁻ (X = Br)", "ωB97M-V": 17.39, "PBE0-D3(BJ)": 17.64, "r²SCAN-D4": 17.62, "B2GP-PLYP-D3(BJ)": 17.39, "CCSD(T)": 17.33}, {"member": "e⁻ + BOI → BO⁺ + I + 2 e⁻ (X = I)", "ωB97M-V": 16.6, "PBE0-D3(BJ)": 16.89, "r²SCAN-D4": 16.82, "B2GP-PLYP-D3(BJ)": 16.64, "CCSD(T)": 16.54}, {"member": "e⁻ + BO(OH) → BO⁺ + OH + 2 e⁻ (X = OH, hydroxo)", "ωB97M-V": 19.18, "PBE0-D3(BJ)": 19.28, "r²SCAN-D4": 19.2, "B2GP-PLYP-D3(BJ)": 19.14, "CCSD(T)": 19.08}], "agreement": {"margin": 0.05, "all methods": {"on_each_member's_sign": {"agree": 7, "disagree": 0}, "on_each_pair's_order": {"agree": 20, "disagree": 0, "too_close_to_tell": 1}}, "PBE0-D3(BJ) against ωB97M-V": {"on_each_member's_sign": {"agree": 7, "disagree": 0}, "on_each_pair's_order": {"agree": 21, "disagree": 0}, "mean_difference": 0.147, "mean_absolute_difference_as_percent_of_the_mean_size": 0.8, "mean_absolute_difference_in_changes_between_members_as_percent_of_their_mean_size": 8.2}, "r²SCAN-D4 against ωB97M-V": {"on_each_member's_sign": {"agree": 7, "disagree": 0}, "on_each_pair's_order": {"agree": 20, "disagree": 0, "too_close_to_tell": 1}, "mean_difference": 0.0857, "mean_absolute_difference_as_percent_of_the_mean_size": 0.6, "mean_absolute_difference_in_changes_between_members_as_percent_of_their_mean_size": 10.9}, "B2GP-PLYP-D3(BJ) against ωB97M-V": {"on_each_member's_sign": {"agree": 7, "disagree": 0}, "on_each_pair's_order": {"agree": 21, "disagree": 0}, "mean_difference": -0.0386, "mean_absolute_difference_as_percent_of_the_mean_size": 0.3, "mean_absolute_difference_in_changes_between_members_as_percent_of_their_mean_size": 4.2}, "CCSD(T) against ωB97M-V": {"on_each_member's_sign": {"agree": 7, "disagree": 0}, "on_each_pair's_order": {"agree": 21, "disagree": 0}, "mean_difference": -0.0943, "mean_absolute_difference_as_percent_of_the_mean_size": 0.5, "mean_absolute_difference_in_changes_between_members_as_percent_of_their_mean_size": 3.3}}}, {"quantity": "the threshold at 0 K of dissociative attachment, with the electron on what remains, in eV", "methods_and_checks": ["A threshold is the least energy that an electron has to bring for the parts at rest, with no barrier or resonance calculated, and a negative one means that the step gives out energy. Single points in PySCF, in a triple-zeta basis with diffuse functions (quadruple zeta for CCSD(T)), on ωB97X-D3(BJ) structures, with a shared spin–orbit shift and, unless the value is vertical, zero-point energy. A member may never have been made. Each ion has the lowest form that any start reached. Other isomers weren't searched for, and may lie lower. Thresholds of attachment aren't checked against measurements."], "members": [{"member": "e⁻ + B(O)H → BO⁻ + H (X = H)", "ωB97M-V": 2.19, "PBE0-D3(BJ)": 2.22, "r²SCAN-D4": 2.25, "B2GP-PLYP-D3(BJ)": 2.27, "CCSD(T)": 2.21}, {"member": "e⁻ + B(O)Me → BO⁻ + CH3 (X = Me)", "ωB97M-V": 2.36, "PBE0-D3(BJ)": 2.46, "r²SCAN-D4": 2.29, "B2GP-PLYP-D3(BJ)": 2.39, "CCSD(T)": 2.29}, {"member": "e⁻ + BOF → BO⁻ + F (X = F)", "ωB97M-V": 4.32, "PBE0-D3(BJ)": 4.39, "r²SCAN-D4": 4.45, "B2GP-PLYP-D3(BJ)": 4.41, "CCSD(T)": 4.31}, {"member": "e⁻ + BOCl → BO⁻ + Cl (X = Cl)", "ωB97M-V": 2.6, "PBE0-D3(BJ)": 2.75, "r²SCAN-D4": 2.77, "B2GP-PLYP-D3(BJ)": 2.65, "CCSD(T)": 2.54}, {"member": "e⁻ + BOBr → BO⁻ + Br (X = Br)", "ωB97M-V": 1.76, "PBE0-D3(BJ)": 2.0, "r²SCAN-D4": 2.03, "B2GP-PLYP-D3(BJ)": 1.9, "CCSD(T)": 1.78}, {"member": "e⁻ + BOI → BO⁻ + I (X = I)", "ωB97M-V": 0.97, "PBE0-D3(BJ)": 1.25, "r²SCAN-D4": 1.23, "B2GP-PLYP-D3(BJ)": 1.14, "CCSD(T)": 0.99}, {"member": "e⁻ + BO(OH) → BO⁻ + OH (X = OH, hydroxo)", "ωB97M-V": 3.55, "PBE0-D3(BJ)": 3.64, "r²SCAN-D4": 3.61, "B2GP-PLYP-D3(BJ)": 3.64, "CCSD(T)": 3.53}], "agreement": {"margin": 0.05, "all methods": {"on_each_member's_sign": {"agree": 7, "disagree": 0}, "on_each_pair's_order": {"agree": 20, "disagree": 0, "too_close_to_tell": 1}}, "PBE0-D3(BJ) against ωB97M-V": {"on_each_member's_sign": {"agree": 7, "disagree": 0}, "on_each_pair's_order": {"agree": 21, "disagree": 0}, "mean_difference": 0.137, "mean_absolute_difference_as_percent_of_the_mean_size": 5.4, "mean_absolute_difference_in_changes_between_members_as_percent_of_their_mean_size": 8.2}, "r²SCAN-D4 against ωB97M-V": {"on_each_member's_sign": {"agree": 7, "disagree": 0}, "on_each_pair's_order": {"agree": 20, "disagree": 0, "too_close_to_tell": 1}, "mean_difference": 0.126, "mean_absolute_difference_as_percent_of_the_mean_size": 5.7, "mean_absolute_difference_in_changes_between_members_as_percent_of_their_mean_size": 10.9}, "B2GP-PLYP-D3(BJ) against ωB97M-V": {"on_each_member's_sign": {"agree": 7, "disagree": 0}, "on_each_pair's_order": {"agree": 21, "disagree": 0}, "mean_difference": 0.0929, "mean_absolute_difference_as_percent_of_the_mean_size": 3.7, "mean_absolute_difference_in_changes_between_members_as_percent_of_their_mean_size": 4.3}, "CCSD(T) against ωB97M-V": {"on_each_member's_sign": {"agree": 7, "disagree": 0}, "on_each_pair's_order": {"agree": 21, "disagree": 0}, "mean_difference": -0.0143, "mean_absolute_difference_as_percent_of_the_mean_size": 1.2, "mean_absolute_difference_in_changes_between_members_as_percent_of_their_mean_size": 3.3}}}]}